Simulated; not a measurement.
{"formula": "KHg(OCN)3", "space_group": "Pnma", "property": "spin–orbit splittings at the band edges", "method": {"name": "r²SCAN with spin–orbit coupling", "program": "dft", "known_error": "In our tests on 11 semiconductors with no atom heavier than tellurium, r²SCAN's split-off energies were typically 5% under the measured ones (in Carrier and Wei, arXiv:cond-mat/0403409), while its gaps are usually too narrow, and its spin splittings have had only one test against measurement (Sakano et al., arXiv:1205.3005)."}, "notes": ["The bands, and so the gap, were made self-consistent with spin–orbit coupling, with no atom moved.", "The crystal has an inversion, which with time reversal keeps every level twofold, so no band's spins are split.", "Coordinates of k are in the reciprocal axes of the conventional cell.", "The remaining notes are on the crystal's structure and ground state.", "The gap in r²SCAN is typically 20 to 30% too narrow, by our tests."], "structure": {"cell": {"a": 10.394, "b": 3.963, "c": 17.456}, "sites": [["K", "4c", 0.09, 0.25, 0.1616], ["Hg", "4c", 0.1494, 0.25, 0.5364], ["C", "4c", 0.1269, 0.25, 0.371], ["C", "4c", 0.1204, 0.25, 0.9664], ["C", "4c", 0.1192, 0.25, 0.7013], ["O", "4c", 0.029, 0.25, 0.9245], ["O", "4c", 0.0406, 0.25, 0.7505], ["O", "4c", 0.1876, 0.25, 0.3136], ["N", "4c", 0.06, 0.25, 0.4275], ["N", "4c", 0.2028, 0.25, 0.6536], ["N", "4c", 0.2104, 0.25, 0.009]], "relaxed_in": "r²SCAN", "starting_structure": "a measured one from the Crystallography Open Database"}, "values": {"r²SCAN_gap_without_the_coupling_eV": 3.75, "r²SCAN_gap_with_the_coupling_eV": 3.72, "valence_top_at": "near k = (0.5, 0.25, 0)", "conduction_bottom_at": "Γ", "valence_spin_splitting_meV": 0, "valence_spin_splitting_coefficient_α_eV_Å": 0, "conduction_spin_splitting_meV": 0, "conduction_spin_splitting_coefficient_α_eV_Å": 0}, "ground_state": {"method": "r²SCAN", "program": "dft", "energy_above_hull_meV_per_atom": 191, "magnetic_order": "none"}, "notes_on_the_results": {"notes": ["Without the coupling, neither edge is a threefold level that lies clear of the other bands, so no split-off energy is given."]}, "run_times": {"this_property": ["r²SCAN+SOC single point with band energies (44 atoms, 16 k-points, with a search for the band edges over many further k-points): 44 s on 16 vCPUs (AMD EPYC)."]}}